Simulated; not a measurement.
{"material": "amorphous SiO₂/largely crystalline HfO₂ with an oxide layer of 75% Lu and 25% P", "family": "dipole layers between amorphous silica and largely crystalline hafnia", "design": {"dopant": "Lu", "codopant": "P", "share": 25}, "added_cations_1e14_per_cm2": {"Lu": 5.44, "P": 1.81}, "method": "Learned potentials made this structure. NEP89 quenched the two films, and PET-MAD relaxed them, and then, with every mass set to 25 u, melted the middle of the stack at 5000 K, held it at 3200 K for 4.5 ps, cooled it to 1400 K in 9 ps and then to 100 K, and relaxed it. r²SCAN at 500 eV (PAW, Γ point, dipole correction) then relaxed it for up to 12 steps, towards 0.12 eV/Å. Atoms tagged 0 stayed where the potentials put them, and those tagged 2 moved as one body. The undoped stacks' and crystalline oxides' values were calculated beforehand in the DFT code, with the same PAW files. A threshold shift is the vacuum step of a blank, which is the same stack with a layer of HfO₂, less this stack's. In trials with P alone, no chain of bonds joined the silica to the hafnia in 3 of 16 cells. The shift of such a cell is that of two separate faces with the oxide between them, and not of a bonded gate stack.", "check_against_measurements": "This method missed its check: for six elements, differences between mean shifts were 0.32 V off, where 0.25 was allowed and predicting no change gives 0.44. That supports a large change's direction, and not its size. The other quantities are unchecked. No measured shift was compared for Lu. No measured shift was compared for P.", "limits": "There is no silicon channel, gate metal or fixed charge, and the layer was put at the interface by hand. The potentials have no explicit long-range electrostatics. PET-MAD's energies favour large dipoles more than r²SCAN's do, so it probably exaggerates differences between layers. The slab's free faces can set its gap. The melt's height is fixed by an assumed volume for each oxide, which the added thickness mostly repeats.", "note": "This is one small glass. Its step scatters from glass to glass by 0.6 to 1.2 V, depending on the layer, so only the mean of many is a prediction. A state's shares are as the DFT code divides it among the atoms, and another division would give other shares.", "zero_of_the_shifts": "The blank only adds HfO₂ to HfO₂, which should shift nothing, yet its vacuum step lies 0.26 ± 0.05 V from that of the stack with no layer, for an unknown cause. So the zero of these shifts is unsure by about that much, and those from the blank were mostly more negative than the measured ones.", "threshold_shift_of_all_cells_V": {"mean": -0.301, "standard_error": 0.088, "cells": 125, "mean_from_the_stack_with_no_layer": -0.046}, "r2SCAN": {"vacuum_step_hafnia_less_silica_eV": -0.691, "slab_gap_eV": 4.353, "highest_filled_state_shares": {"O": 0.96, "Si": 0.0, "Hf": 0.04, "Lu": 0.0, "P": 0.0}, "lowest_empty_state_shares": {"O": 0.56, "Si": 0.04, "Hf": 0.25, "Lu": 0.14, "P": 0.01}, "threshold_shift_V": -0.894, "largest_force_left_eV_per_angstrom": 0.058, "dopants": {"Lu": {"effective_coordination_number": 5.44, "oxygen_bond_angstrom": 2.235, "share_of_its_oxygens_on_Si": 0.5, "share_of_its_oxygens_on_Hf": 0.46}, "P": {"effective_coordination_number": 3.93, "oxygen_bond_angstrom": 1.542, "share_of_its_oxygens_on_Si": 0.12, "share_of_its_oxygens_on_Hf": 0.38}}, "Si_O_Si_bridges": 41, "oxygens_on_one_Si": 14, "O_O_bonds": 0}, "structure_from_the_learned_potentials": {"cell_angstrom": [10.5, 10.5, 30.0], "elements": "O O Si O O O O Si O O O Si O O O Si O Si Si O O O O O O O Si O Si Si O O O Si O O Si O Si O Si O O O O Si O O Si O Si O O O O Si O O Si O O Si Si O O Si Si O Si Si O O O Hf O Hf O Hf Hf Hf Hf Hf O O O O O Hf O O O O O O O Hf O Hf O Hf O Hf O O Hf O Hf O Hf O O O Hf O O O O Hf O O O O O Hf O Hf Hf O O O Hf O Hf O O O O Hf O Hf O O O O O Lu O P O Lu O P O O O O O O O O Lu O Lu Lu O Lu", "tags": "0111011001111001111101001101100101010000011001100000110001111011000011011112221212222212111212112221222111221211112221221212112112111111222221211111111111111111111111", "positions_angstrom": [[8.967, 6.445, 8.538], [1.088, 0.256, 12.093], [2.442, 2.899, 12.072], [5.057, 6.804, 10.05], [9.405, 0.626, 8.424], [5.628, 7.813, 12.299], [9.231, 5.035, 10.686], [9.169, 3.607, 6.669], [5.308, 5.463, 5.71], [3.68, 2.823, 17.023], [6.864, 2.138, 14.027], [6.228, 6.881, 11.146], [3.22, 9.182, 12.445], [7.286, 8.563, 8.302], [1.901, 3.538, 7.951], [10.09, 0.057, 12.67], [9.228, 0.354, 11.304], [2.044, 4.33, 9.357], [8.804, 10.483, 9.794], [2.673, 9.793, 10.112], [4.008, 9.13, 7.791], [3.617, 4.747, 9.529], [6.119, 5.39, 8.143], [0.86, 5.498, 9.211], [7.2, 0.287, 9.779], [8.116, 3.385, 12.299], [3.455, 10.267, 8.786], [6.652, 5.333, 11.607], [2.561, 10.418, 11.601], [6.698, 5.622, 6.591], [3.082, 10.198, 5.629], [1.603, 2.758, 13.412], [2.336, 0.606, 7.962], [8.432, 2.55, 13.671], [7.866, 4.524, 6.244], [3.185, 1.465, 11.691], [9.377, 0.523, 6.797], [7.292, 7.122, 6.235], [1.704, 3.716, 6.348], [3.676, 7.601, 5.495], [1.979, 0.696, 6.368], [10.164, 9.252, 13.568], [4.777, 9.111, 14.346], [3.804, 6.419, 7.675], [4.608, 0.813, 9.309], [3.856, 5.065, 13.827], [4.007, 1.698, 20.177], [8.884, 2.026, 6.345], [8.414, 7.812, 9.212], [9.402, 3.874, 8.254], [4.685, 5.792, 8.866], [0.396, 0.261, 6.22], [5.355, 4.568, 14.209], [7.3, 9.862, 14.392], [2.661, 4.949, 5.785], [9.754, 5.168, 9.159], [0.123, 4.007, 5.987], [1.732, 3.456, 10.705], [5.47, 9.943, 16.976], [3.66, 6.674, 13.517], [7.621, 7.44, 10.594], [7.172, 8.71, 6.668], [8.28, 5.011, 11.976], [6.044, 2.709, 10.327], [8.358, 9.813, 6.299], [4.127, 9.036, 6.174], [3.829, 6.07, 6.092], [2.122, 2.226, 5.792], [4.283, 8.157, 13.16], [5.894, 1.121, 10.291], [5.762, 9.239, 6.002], [9.43, 8.957, 9.639], [0.242, 6.855, 20.207], [7.651, 3.364, 18.721], [9.383, 2.191, 18.362], [3.885, 9.425, 22.97], [0.384, 5.544, 24.45], [2.132, 1.588, 24.073], [3.821, 8.665, 18.838], [7.38, 4.181, 22.98], [3.664, 3.317, 19.031], [2.133, 6.84, 24.078], [9.123, 5.591, 22.498], [7.385, 7.988, 24.505], [9.121, 0.34, 22.487], [0.383, 7.986, 24.501], [0.637, 9.735, 20.756], [0.383, 4.178, 22.975], [5.684, 0.759, 16.127], [4.114, 6.079, 16.98], [0.153, 6.292, 15.469], [5.636, 8.31, 22.689], [2.213, 9.896, 18.737], [2.132, 5.59, 22.495], [5.489, 4.58, 18.449], [0.604, 8.477, 19.102], [7.38, 2.736, 24.503], [7.382, 9.427, 22.97], [9.129, 3.064, 22.686], [9.035, 5.648, 20.442], [9.132, 8.31, 22.686], [0.382, 9.426, 22.972], [7.377, 0.294, 24.444], [0.384, 4.334, 20.732], [5.533, 0.412, 13.952], [7.705, 7.012, 20.228], [9.128, 1.59, 24.072], [5.631, 3.064, 22.689], [2.198, 0.522, 20.386], [5.634, 5.592, 22.496], [6.568, 1.929, 19.435], [2.67, 7.35, 19.654], [0.354, 3.495, 18.695], [2.088, 4.77, 18.605], [3.884, 0.291, 24.443], [2.134, 3.061, 22.683], [0.383, 2.734, 24.496], [7.394, 8.512, 19.132], [5.63, 0.341, 22.485], [3.883, 7.985, 24.5], [7.697, 4.174, 20.691], [2.133, 8.311, 22.686], [7.177, 9.66, 20.728], [5.634, 6.84, 24.083], [9.076, 3.448, 14.83], [2.301, 2.48, 15.337], [5.631, 1.586, 24.073], [7.37, 3.146, 16.792], [1.757, 2.221, 19.368], [0.375, 0.293, 24.443], [5.69, 0.566, 20.448], [5.561, 7.24, 18.613], [2.009, 5.693, 20.468], [1.287, 7.814, 17.273], [0.816, 3.483, 16.687], [9.234, 8.745, 18.526], [7.38, 5.544, 24.46], [9.132, 6.841, 24.082], [3.88, 2.733, 24.502], [3.883, 4.177, 22.977], [2.13, 0.338, 22.49], [9.444, 1.286, 13.613], [3.883, 5.543, 24.452], [3.946, 9.688, 20.709], [9.251, 4.836, 18.554], [5.524, 3.027, 15.866], [8.535, 7.87, 15.455], [5.479, 5.97, 17.651], [2.787, 4.634, 14.948], [0.156, 8.433, 15.47], [6.704, 5.954, 16.75], [7.954, 9.269, 15.606], [3.599, 4.424, 20.736], [4.128, 9.108, 16.901], [3.634, 4.08, 12.431], [1.122, 1.003, 15.725], [6.893, 9.065, 16.778], [5.633, 9.952, 18.65], [4.158, 1.871, 14.384], [5.707, 0.776, 11.947], [1.893, 5.757, 16.607], [9.096, 10.152, 16.122], [8.687, 5.59, 15.358], [9.737, 1.811, 16.211], [8.616, 5.803, 13.287], [5.749, 3.232, 12.293]]}, "structure_after_r2SCAN": {"cell_angstrom": [10.5, 10.5, 30.0], "elements": "O O Si O O O O Si O O O Si O O O Si O Si Si O O O O O O O Si O Si Si O O O Si O O Si O Si O Si O O O O Si O O Si O Si O O O O Si O O Si O O Si Si O O Si Si O Si Si O O O Hf O Hf O Hf Hf Hf Hf Hf O O O O O Hf O O O O O O O Hf O Hf O Hf O Hf O O Hf O Hf O Hf O O O Hf O O O O Hf O O O O O Hf O Hf Hf O O O Hf O Hf O O O O Hf O Hf O O O O O Lu O P O Lu O P O O O O O O O O Lu O Lu Lu O Lu", "tags": "0111011001111001111101001101100101010000011001100000110001111011000011011112221212222212111212112221222111221211112221221212112112111111222221211111111111111111111111", "positions_angstrom": [[8.967, 6.445, 8.538], [1.102, 0.333, 11.974], [2.483, 2.919, 12.058], [5.056, 6.821, 10.034], [9.405, 0.626, 8.424], [5.634, 7.86, 12.251], [9.25, 5.048, 10.678], [9.169, 3.607, 6.669], [5.308, 5.463, 5.71], [3.891, 2.82, 16.948], [6.983, 2.157, 13.994], [6.231, 6.895, 11.125], [3.198, 9.211, 12.476], [7.286, 8.563, 8.302], [1.901, 3.538, 7.951], [10.14, 0.08, 12.606], [9.203, 0.346, 11.288], [2.042, 4.334, 9.356], [8.797, 10.475, 9.778], [2.717, 9.772, 10.121], [4.008, 9.13, 7.791], [3.615, 4.751, 9.52], [6.119, 5.39, 8.143], [0.86, 5.498, 9.211], [7.2, 0.286, 9.728], [8.139, 3.415, 12.252], [3.455, 10.267, 8.786], [6.658, 5.352, 11.578], [2.594, 10.449, 11.586], [6.698, 5.622, 6.591], [3.082, 10.198, 5.629], [1.685, 2.766, 13.42], [2.336, 0.606, 7.962], [8.529, 2.586, 13.605], [7.866, 4.524, 6.244], [3.24, 1.489, 11.676], [9.377, 0.523, 6.797], [7.292, 7.122, 6.235], [1.704, 3.716, 6.348], [3.676, 7.601, 5.495], [1.979, 0.696, 6.368], [10.285, 9.279, 13.495], [4.84, 9.153, 14.301], [3.804, 6.419, 7.675], [4.608, 0.813, 9.309], [3.936, 5.094, 13.769], [4.261, 1.677, 20.118], [8.884, 2.026, 6.345], [8.414, 7.812, 9.212], [9.402, 3.874, 8.254], [4.685, 5.792, 8.866], [0.396, 0.261, 6.22], [5.439, 4.6, 14.125], [7.421, 9.836, 14.263], [2.661, 4.949, 5.785], [9.754, 5.168, 9.159], [0.123, 4.007, 5.987], [1.737, 3.452, 10.7], [5.705, 9.976, 16.904], [3.706, 6.707, 13.5], [7.627, 7.456, 10.59], [7.172, 8.71, 6.668], [8.28, 5.04, 11.947], [6.057, 2.715, 10.3], [8.358, 9.813, 6.299], [4.127, 9.036, 6.174], [3.829, 6.07, 6.092], [2.122, 2.226, 5.792], [4.309, 8.196, 13.135], [5.91, 1.127, 10.255], [5.762, 9.239, 6.002], [9.436, 8.954, 9.625], [0.541, 6.857, 20.094], [7.904, 3.393, 18.633], [9.601, 2.195, 18.314], [4.217, 9.438, 22.864], [0.716, 5.557, 24.344], [2.464, 1.602, 23.967], [4.111, 8.665, 18.773], [7.712, 4.194, 22.874], [3.951, 3.294, 18.962], [2.465, 6.854, 23.972], [9.455, 5.605, 22.392], [7.717, 8.002, 24.398], [9.453, 0.354, 22.38], [0.715, 8.0, 24.394], [0.934, 9.724, 20.674], [0.715, 4.191, 22.869], [5.879, 0.794, 16.053], [4.346, 6.105, 16.856], [0.344, 6.343, 15.39], [5.968, 8.324, 22.583], [2.503, 9.889, 18.659], [2.464, 5.604, 22.388], [5.733, 4.601, 18.298], [0.892, 8.492, 19.012], [7.712, 2.749, 24.396], [7.714, 9.44, 22.864], [9.461, 3.078, 22.58], [9.333, 5.678, 20.339], [9.464, 8.324, 22.58], [0.714, 9.439, 22.865], [7.709, 0.307, 24.338], [0.679, 4.342, 20.636], [5.651, 0.418, 13.904], [8.008, 7.038, 20.062], [9.46, 1.604, 23.966], [5.963, 3.078, 22.582], [2.487, 0.518, 20.295], [5.966, 5.606, 22.39], [6.705, 2.027, 19.304], [2.955, 7.331, 19.529], [0.612, 3.472, 18.633], [2.359, 4.74, 18.52], [4.216, 0.304, 24.337], [2.466, 3.075, 22.577], [0.715, 2.748, 24.389], [7.701, 8.559, 19.001], [5.962, 0.355, 22.378], [4.215, 7.999, 24.394], [8.002, 4.192, 20.594], [2.465, 8.325, 22.58], [7.498, 9.701, 20.6], [5.966, 6.853, 23.976], [9.227, 3.496, 14.717], [2.47, 2.478, 15.312], [5.963, 1.6, 23.967], [7.622, 3.13, 16.701], [2.02, 2.204, 19.29], [0.707, 0.307, 24.337], [5.977, 0.583, 20.35], [5.84, 7.248, 18.479], [2.304, 5.686, 20.363], [1.538, 7.839, 17.174], [1.002, 3.503, 16.617], [9.536, 8.799, 18.387], [7.712, 5.558, 24.354], [9.464, 6.855, 23.976], [4.212, 2.747, 24.396], [4.215, 4.191, 22.871], [2.462, 0.352, 22.384], [9.527, 1.316, 13.547], [4.215, 5.557, 24.346], [4.266, 9.679, 20.619], [9.53, 4.85, 18.459], [5.731, 3.081, 15.799], [8.733, 7.904, 15.34], [5.713, 5.994, 17.514], [2.906, 4.64, 14.908], [0.36, 8.484, 15.405], [6.928, 5.959, 16.596], [8.13, 9.292, 15.47], [3.912, 4.43, 20.627], [4.365, 9.144, 16.843], [3.67, 4.116, 12.384], [1.274, 1.01, 15.686], [7.1, 9.08, 16.666], [5.917, 9.99, 18.558], [4.321, 1.919, 14.307], [5.76, 0.765, 11.904], [2.073, 5.769, 16.557], [9.236, 10.216, 15.982], [8.874, 5.626, 15.29], [9.875, 1.871, 16.137], [8.646, 5.85, 13.234], [5.769, 3.2, 12.284]]}, "run_times": ["melt and quench of 2 cells with the learned potential PET-MAD, 64 runs (166 atoms): 4,031 to 7,036 s each on 4 vCPUs (AMD EPYC).", "r²SCAN relaxation, 126 runs (166 atoms): 109 to 1,159 s each on 16 vCPUs (AMD EPYC, Intel Xeon).", "HSE06 single point, 4 runs (166 atoms): 487 to 1,197 s each on 16 vCPUs (AMD EPYC, Intel Xeon)."]}